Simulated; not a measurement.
{"formula": "PbS", "space_group": "P6_3/m", "property": "electric field gradients and quadrupole couplings", "method": {"name": "r²SCAN+rVV10", "program": "dft", "known_error": "In our tests on 74 crystals, 83 quadrupole couplings of various elements lay typically 10% from the measured ones, and within 25% four times in five, though small ones can be far off."}, "notes": ["The gradients are for atoms at rest. Vzz is the tensor's principal value of largest size. A coupling is the size of eQVzz/h, for the isotope's tabulated quadrupole moment Q (Stone, IAEA, INDC(NDS)-0833, 2021).", "Spin–orbit coupling is left out, which can move the gradients at and beside Pb. In our tests it moved some heavy elements' by next to nothing, and Bi's in Bi₂Se₃ by over half.", "We haven't compared a gradient at Pb with measurement, so the known error doesn't cover it.", "The remaining notes are on the crystal's structure and ground state.", "Without spin–orbit coupling, the gap in r²SCAN+rVV10 of a compound of Pb, Bi or Po can be far wider than the real one, as it is in PbTe and Bi₂Te₃.", "With spin–orbit coupling a gap in r²SCAN+rVV10 is usually too narrow, so it needn't be nearer the real one than the gap without."], "caution": "The crystal's structure or ground state is in some doubt; see the notes after the results.", "structure": {"cell": {"a": 8.304, "c": 5.896}, "sites": [["Pb", "6h", 0.075, 0.377, 0.25], ["S", "6h", 0.3422, 0.2625, 0.25]], "relaxed_in": "r²SCAN+rVV10", "starting_structure": "a calculated one from the Alexandria database"}, "values": {"sites": {"Pb": {"Vzz_1e21_V_per_m2": -22.2, "asymmetry": 0.19}, "S": {"Vzz_1e21_V_per_m2": 5.59, "asymmetry": 0.79, "Vzz_axis": "at right angles to c (towards a neighbouring Pb)", "isotope": "33S", "quadrupole_coupling_size_MHz": 9.38, "highest_NQR_line_MHz": 5.16}}}, "ground_state": {"method": "r²SCAN+rVV10", "program": "dft", "energy_above_hull_meV_per_atom": 131, "magnetic_order": "none"}, "notes_on_the_results": {"notes": ["By Löwdin's projections, S's p orbital along the axis of Vzz holds 1.44 electrons, and the two across it 1.62 each on average. These counts move charge from anions to cations, so they compare only between sites with like neighbours, and to about 0.03 electron. In our tests an imbalance of under 0.2 electron followed the gradient poorly.", "The remaining notes are on the crystal's structure and ground state.", "The crystal's relaxation moved far from the starting structure.", "The crystal lies 131 meV per atom above another structure of this formula, a measured one (COD 9013402) in space group Fm-3m."]}, "run_times": {"this_property": ["r²SCAN+rVV10 single point with electric field gradients (12 atoms, 175 k-points): 18 s on 4 vCPUs (AMD EPYC).", "r²SCAN+rVV10 single point (12 atoms, 175 k-points): 15 s on 4 vCPUs (AMD EPYC).", "Together these used 2.2 vCPU-minutes."]}}